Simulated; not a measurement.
{"formula": "TlBaTaS4", "space_group": "P2_1/m", "property": "electric field gradients and quadrupole couplings", "method": {"name": "r²SCAN+rVV10", "program": "dft", "known_error": "In our tests on 74 crystals, 83 quadrupole couplings of various elements lay typically 10% from the measured ones, and within 25% four times in five, though small ones can be far off."}, "notes": ["The gradients are for atoms at rest. Vzz is the tensor's principal value of largest size. A coupling is the size of eQVzz/h, for the isotope's tabulated quadrupole moment Q (Stone, IAEA, INDC(NDS)-0833, 2021). A site's number counts its element's sites in the structure's order.", "Spin–orbit coupling is left out, which can move the gradients at and beside Tl and Ta. In our tests it moved some heavy elements' by next to nothing, and Bi's in Bi₂Se₃ by over half.", "We haven't compared a gradient at Tl with measurement, so the known error doesn't cover it.", "The remaining notes are on the crystal's structure and ground state.", "The gap in r²SCAN+rVV10 is typically 20 to 30% too narrow, by our tests."], "caution": "Some of these results are doubtful; see the notes after them.", "values": {"sites": {"Tl": {"Vzz_1e21_V_per_m2": 2.59, "asymmetry": 0.54}, "Ba": {"Vzz_1e21_V_per_m2": 4.88, "asymmetry": 0.92, "isotope": "137Ba", "quadrupole_coupling_size_MHz": 27.8, "highest_NQR_line_MHz": 15.8}, "Ta": {"Vzz_1e21_V_per_m2": -9.52, "asymmetry": 0.47, "isotope": "181Ta", "quadrupole_coupling_size_MHz": 730, "highest_NQR_line_MHz": 153}, "S1": {"Vzz_1e21_V_per_m2": -1.14, "asymmetry": 0.79, "Vzz_axis": "along c", "isotope": "33S", "quadrupole_coupling_size_MHz": 1.92, "highest_NQR_line_MHz": 1.05}, "S2": {"Vzz_1e21_V_per_m2": 1.44, "asymmetry": 0.63, "Vzz_axis": "along b", "isotope": "33S", "quadrupole_coupling_size_MHz": 2.42, "highest_NQR_line_MHz": 1.29}, "S3": {"Vzz_1e21_V_per_m2": -2.26, "asymmetry": 0.49, "Vzz_axis": "towards a neighbouring Ta", "isotope": "33S", "quadrupole_coupling_size_MHz": 3.8, "highest_NQR_line_MHz": 1.97}}}, "structure": {"cell": {"a": 7.298, "b": 6.874, "c": 8.651, "beta": 107.57}, "sites": [["Tl", "2e", 0.2234, 0.25, 0.4331], ["Ba", "2e", 0.2623, 0.25, 0.9409], ["Ta", "2e", 0.7055, 0.25, 0.7941], ["S", "2e", 0.882, 0.25, 0.0605], ["S", "2e", 0.8979, 0.25, 0.632], ["S", "4f", 0.4962, 0.0088, 0.2542]], "relaxed_in": "r²SCAN+rVV10", "starting_structure": "a calculated one from the Alexandria database"}, "ground_state": {"method": "r²SCAN+rVV10", "program": "dft", "energy_above_hull_meV_per_atom": 27, "magnetic_order": "none"}, "notes_on_the_results": {"notes": ["By Löwdin's projections, S1's p orbital along the axis of Vzz holds 1.53 electrons, and the two across it 1.56 each on average; S2's p orbital along the axis of Vzz holds 1.56 electrons, and the two across it 1.53 each on average; S3's p orbital along the axis of Vzz holds 1.50 electrons, and the two across it 1.54 each on average. These counts move charge from anions to cations, so they compare only between sites with like neighbours, and to about 0.03 electron. In our tests an imbalance of under 0.2 electron followed the gradient poorly.", "Where the asymmetry is near 1, Vzz's sign and axis say little.", "The remaining notes are on the crystal's structure and ground state.", "Another structure of this formula, one built by analogy with a form of RbBaTaS₄, in space group Pnma, lies 26 meV per atom below the crystal."]}, "run_times": {"this_property": ["r²SCAN+rVV10 single point with electric field gradients (14 atoms, 96 k-points): 15 s on 16 vCPUs (Intel Xeon).", "r²SCAN+rVV10 single point (14 atoms, 96 k-points): 21 s on 16 vCPUs (Intel Xeon).", "Together these used 9.6 vCPU-minutes."]}}